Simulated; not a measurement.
{"formula": "K2Co2PtO6", "space_group": "C2/m", "property": "refractive index and optical absorption", "method": {"name": "r²SCAN+U by independent particles, moved to HSE06's gap, without excitons, local fields, phonons or spin–orbit coupling", "program": "dft"}, "notes": ["If p, d or f levels of Pt form a band edge, spin–orbit coupling mixes them, which can brighten a weak or forbidden transition, though not one that parity forbids.", "The onsets share the error of HSE06's gap. In our tests on eight compounds of Cr, Fe, Co or Ni without moments, HSE06's gap was always wider than the measured one, by 0.5 to 2.3 eV, about as much as it lay above plain r²SCAN's.", "Coordinates of k are in the reciprocal axes of the conventional cell.", "The remaining notes are on the crystal's structure and ground state.", "In a compound of low-spin Fe, Co or Ni without moments, the gap in r²SCAN+U can be too wide as well as too narrow."], "caution": "Some of these results are doubtful; see the notes after them.", "values": {"refractive_index_at_long_wavelengths": 2.15, "electronic_permittivity": 4.6, "refractive_index_at_589_nm": 2.23, "refractive_index_at_589_nm_by_polarisation": {"perpendicular to the ab plane": 2.01, "along b": 2.33, "along a": 2.33}, "birefringence_at_long_wavelengths": 0.28, "birefringence_at_589_nm": 0.322, "abbe_number": 19, "onset_of_direct_absorption_at_1_per_μm_eV": 4.07, "onset_above_band_gap_eV": 0.14, "onset_of_direct_absorption_at_10_per_μm_eV": 4.21, "direct_absorption_at_589_nm_per_μm": 0, "efficiency_of_an_ideal_solar_cell_0.5_μm_thick_by_direct_absorption_percent": 0.0}, "structure": {"cell": {"a": 5.124, "b": 8.883, "c": 6.254, "beta": 105.63}, "sites": [["K", "4g", 0, 0.1662, 0], ["Co", "4h", 0, 0.3338, 0.5], ["Pt", "2c", 0, 0, 0.5], ["O", "4i", 0.2922, 0, 0.3371], ["O", "8j", 0.2257, 0.1724, 0.6619]], "relaxed_in": "r²SCAN+U (U = 2.3 eV on Co)", "starting_structure": "a guess, made by putting other elements into another crystal's structure, and relaxing or resizing it with learned potentials"}, "ground_state": {"method": "r²SCAN+U", "program": "dft", "energy_above_hull_meV_per_atom": 0, "magnetic_order": "none"}, "notes_on_the_results": {"notes": ["The shift to HSE06's gap, of 1.35 eV, is probably set by d or f levels. It would then be false for the other transitions, and this spectrum far from the real one.", "Every transition is moved up by 1.35 eV, which makes the least direct gap 4.07 eV, as in HSE06. The band gap in HSE06 is 3.93 eV, and without phonons nothing is absorbed between the two.", "The transition across r²SCAN+U's least direct gap, at a point near k = (0.24, 0.72, 0.25), is weak: its Kane energy 2|p|²/m is 0.19 eV, as a mean over polarisations. The first transition at that point whose mean Kane energy is 1 eV or more lies 1.53 eV higher.", "Up to 11 eV, the mean ε₂, smoothed by 0.1 eV, has 6 peaks, of which the lowest in energy and the most prominent are 4.8 at 4.9 eV, 8.8 at 5.8 eV, 7.2 at 7.2 eV and 6.2 at 7.9 eV.", "If this gap lies between the filled and the empty d levels of Co, HSE06 may overstate it, since in pyrite it sets such levels over 1 eV farther apart than GW does (Zhang and Jiang, 2021, Front. Chem. 9, 747972). The onsets would then be too high, and the index too low."], "on_the_method": {"known_error": "In our test on pyrite, in which so large a shift was set by d levels, this method put the edge of absorption over 1 eV too high."}}, "run_times": {"this_property": ["HSE06 single point with band energies (11 atoms, 80 k-points, bands at 8 k-points): 16 s on 16 vCPUs (Intel Xeon).", "r²SCAN+U single point with independent-particle optics (11 atoms, 320 k-points, 160-point k-mesh for the optics, 100 bands, k·p interpolation between the k-points): 90 s on 4 vCPUs (Intel Xeon).", "r²SCAN+U single point with independent-particle optics (11 atoms, 320 k-points, 1 k-point for the optics, 33 empty bands): 61 s on 4 vCPUs (Intel Xeon).", "Together these used 14 vCPU-minutes."]}}